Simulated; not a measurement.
{"formula": "Ca2NpO5", "space_group": "Cmcm", "property": "refractive index and optical absorption", "method": {"name": "r²SCAN by independent particles, moved to HSE06's gap, without excitons, local fields, phonons or spin–orbit coupling", "program": "dft", "known_error": "We have no test on magnets, and in our tests on 54 other crystals with direct gaps over 1.2 eV, it missed the refractive index measured below the gap by 3% on average."}, "notes": ["Spin–orbit coupling, which is left out, splits a partly filled f shell, and may change the gap and this spectrum markedly.", "The onsets share the error of HSE06's gap. We have no test on such magnets, and in our tests on four magnetic dioxides of actinides HSE06 missed the measured gap by 0.3 eV on average.", "Coordinates of k are in the reciprocal axes of the conventional cell.", "The remaining notes are on the crystal's structure and ground state.", "A partly filled 5f shell has several states in r²SCAN, and a calculation can end in one that is up to 0.1 eV per atom above the lowest, with another gap and another ranking of the magnetic orders.", "The ground state's moments on neptunium are the spins alone, without the orbital moments that spin–orbit coupling brings. The real moments on neptunium, and their order, may be quite different, or they may vanish.", "r²SCAN puts the filled 5f levels of neptunium too high and the empty ones too low, so the real gap may be much wider than r²SCAN's, as it was by 1.5 to 2 eV in our tests of three dioxides.", "With spin–orbit coupling a gap in r²SCAN is usually too narrow, so it needn't be nearer the real one than the gap without.", "r²SCAN can choose the wrong magnetic order, or give one to a crystal that really has none."], "caution": "Some of these results are doubtful; see the notes after them.", "values": {"refractive_index_at_long_wavelengths": 1.86, "electronic_permittivity": 3.46, "refractive_index_at_589_nm": 1.9, "refractive_index_at_589_nm_by_polarisation": {"along a": 1.86, "along b": 1.89, "along c": 1.95}, "birefringence_at_long_wavelengths": 0.101, "birefringence_at_589_nm": 0.096, "abbe_number": 31, "onset_of_direct_absorption_at_1_per_μm_eV": 3.99, "onset_above_band_gap_eV": 0.1, "onset_of_direct_absorption_at_10_per_μm_eV": 5.11, "direct_absorption_at_589_nm_per_μm": 0, "efficiency_of_an_ideal_solar_cell_0.5_μm_thick_by_direct_absorption_percent": 0.0}, "structure": {"cell": {"a": 4.332, "b": 11.271, "c": 10.79}, "sites": [["Ca", "8f", 0, 0.1453, 0.0713], ["Np", "4c", 0, 0.8263, 0.25], ["O", "4c", 0, 0.2828, 0.25], ["O", "8f", 0, 0.0508, 0.6205], ["O", "8f", 0, 0.2892, 0.6033]], "relaxed_in": "r²SCAN", "starting_structure": "a calculated one from the Alexandria database"}, "ground_state": {"method": "r²SCAN", "program": "dft", "energy_above_hull_meV_per_atom": 30, "magnetic_order": "antiferromagnetic", "kind_of_order_is_decided_in_this_method": false}, "notes_on_the_results": {"notes": ["Every transition is moved up by 2.12 eV, which makes the least direct gap 3.99 eV, as in HSE06. The band gap in HSE06 is 3.88 eV, and without phonons nothing is absorbed between the two.", "The transition across r²SCAN's least direct gap, at a point near k = (0.31, 0.08, 0.5), is weak: its Kane energy 2|p|²/m is 0.03 eV, as a mean over polarisations (0.10 along a, 0.00 along b and 0.00 along c). No transition at that point up to 3.0 eV higher has a mean Kane energy of 1 eV.", "Some polarisation reaches 1 per μm at 3.99 eV, but from 4.74 to 5.03 eV none does, and only at 5.18 eV do they all. By axis, it is first reached at 3.99 eV along a, 5.18 eV along b and 4.55 eV along c. In between, the strongest absorption falls back to 0.00 per μm, at 4.88 eV.", "Up to 11 eV, the mean ε₂, smoothed by 0.1 eV, has 5 peaks, of which the lowest in energy and the most prominent are 0.21 at 4.6 eV, 3.0 at 5.8 eV, 4.0 at 8.4 eV and 3.0 at 10.1 eV.", "The shift exceeds the gap that it corrects, so the strength of the absorption near the edge is uncertain. Where that absorption is strong, the index is uncertain too, even at long wavelengths. In a magnet one shift for all transitions is crude, and those within an ion's own shell, which colour many such crystals, are missing. With Np, spin–orbit coupling could lower the edge by anything from almost nothing to about 1.2 eV, and no value from this spectrum is corrected for that. If p, d or f levels of Np form a band edge, spin–orbit coupling mixes them, which can brighten a weak or forbidden transition, though not one that parity forbids, and can shrink the spread between polarisations. r²SCAN misplaces the f levels of Np, so the transitions from or to them are unreliable.", "A weaker band lies below the main absorption, and the onset at 1 per μm may be either's.", "The remaining notes are on the crystal's structure and ground state.", "The crystal lies 30 meV per atom above another structure of this formula, one built by analogy in space group P2_1/c.", "The magnetic order is undecided, since the lowest states are too close to rank with confidence."]}, "run_times": {"this_property": ["HSE06 single point with band energies, 2 runs (16 atoms, 24 k-points, bands at 5 k-points, spin-polarised): 2.8 to 7.6 min each on 16 vCPUs (Intel Xeon).", "PBEsol+U single point, 2 runs (16 atoms, 12 k-points, spin-polarised): 12 to 13 s each on 4 vCPUs (Intel Xeon).", "PBEsol+U search for the lowest filling of the orbitals (16 atoms, 12 k-points, spin-polarised, light settings): 12 s on 4 vCPUs (Intel Xeon).", "r²SCAN single point with independent-particle optics, 2 runs (16 atoms, 180 k-points, spin-polarised): 68 s (1 k-point for the optics, 69 empty bands) and 15 min (98 empty bands, k·p interpolation between the k-points) on 16 vCPUs (Intel Xeon).", "Together these used 7.0 vCPU-hours."]}}